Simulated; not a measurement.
{"formula": "K2WCl4F2", "space_group": "C2/m", "property": "relaxed structure and formation energy", "method": {"name": "r²SCAN+U+rVV10 (U = 3 eV on W)", "program": "dft", "known_error": "On oxides and halides with a U in our tests, it missed measured formation enthalpies by 0.03 eV per atom and volumes by 2% on average. Its competing phases and elements may have used any of our builds. Put on one zero, their energies agreed within 0.13 meV per atom in nine of ten, but about one magnetic run in fifty ended in another state."}, "notes": ["The values with spin–orbit coupling rest on a further run, with no atom moved and the spins started along c. All the others leave it out.", "The hull is built from a list of measured and predicted phases of these elements, in the same method. Most of those were relaxed by a learned potential and then loosely by DFT, which in a few left the potential's cell as it was.", "The energies of the metals with a U, and of O₂, F₂ and Cl₂, each have a shift that is fitted to measured formation enthalpies.", "In our tests on fluorides of Cr and Co, the method favoured the metal's higher valence by about 0.2 eV per metal atom, which bears on the energy above the hull.", "The formation energy is relative to bcc K, W's fitted energy, Cl₂'s fitted energy and F₂'s fitted energy.", "Our list of phases has no other structure of this formula, so none was compared.", "Its gap is called direct or indirect in the zone of the magnetic cell, which is twice as large as the crystal's primitive cell and folds its bands.", "The formation energy isn't corrected for spin–orbit coupling.", "The magnetic orders were compared without spin–orbit coupling, which is strong on W, and can change which is lowest.", "r²SCAN+U+rVV10 can choose the wrong magnetic order, or give one to a crystal that really has none."], "caution": "Some of these results are doubtful; see the notes after them.", "structure": {"cell": {"a": 10.83, "b": 6.92, "c": 5.423, "beta": 101.07}, "sites": [["K", "4i", 0.3334, 0, 0.6814], ["W", "2a", 0, 0, 0], ["Cl", "8j", 0.1005, 0.2491, 0.7981], ["F", "4i", 0.1432, 0, 0.2773]], "relaxed_in": "r²SCAN+U+rVV10 (U = 3 eV on W)", "before_relaxation": {"source": "a calculated one from the Alexandria database", "space_group": "C2/m", "cell": {"a": 11.248, "b": 7.175, "c": 5.737, "beta": 103.59}, "sites": [["K", "4i", 0.3262, 0, 0.6905], ["W", "2a", 0, 0, 0], ["Cl", "8j", 0.0947, 0.2444, 0.8069], ["F", "4i", 0.1459, 0, 0.276]]}}, "values": {"formation_energy_eV_per_atom": -2.093, "energy_above_hull_meV_per_atom": 0, "band_gap_eV": 1.95, "gap_is_direct": false, "least_direct_gap_eV": 2.04, "density_g_per_cm3": 3.68, "volume_Å3_per_atom": 22.16, "magnetic_order": "antiferromagnetic", "kind_of_order_is_decided_in_this_method": true, "net_moment_μB_per_formula_unit": 0.0, "band_gap_with_spin_orbit_eV": 1.94, "dimensions_of_bonding": 3, "is_polar": false, "nearest_neighbours_Å": {"W–F": 1.94, "W–Cl": 2.41, "K–F": 2.7}, "neighbours": {"K": "3 F (1 at 2.70 and 2 at 3.47 Å) and 8 Cl at 3.22 to 3.33 Å [1 more F at 4.15 Å]", "W": "2 F at 1.94 Å (180° apart) and 4 Cl at 2.41 Å [WF₂Cl₄ octahedron]", "Cl": "1 W at 2.41 Å and 4 K at 3.22 to 3.33 Å", "F": "1 W at 1.94 Å and 3 K (1 at 2.70 and 2 at 3.47 Å)"}, "lowest_mixture_of_other_formulas": [{"formula": "K2WCl6", "space_group": "Fm-3m", "share_of_atoms": 0.429, "formation_energy_eV_per_atom": -1.645, "structure_is_from": "the Materials Project"}, {"formula": "K2WF7", "space_group": "P2_1/c", "share_of_atoms": 0.318, "formation_energy_eV_per_atom": -3.028, "structure_is_by_analogy": true}, {"formula": "K3W2Cl9", "space_group": "R3", "share_of_atoms": 0.222, "formation_energy_eV_per_atom": -1.595, "structure_is_from": "our own calculations"}, {"formula": "KCl", "space_group": "Fm-3m", "share_of_atoms": 0.032, "formation_energy_eV_per_atom": -2.232, "structure_is_from": "the Materials Project"}], "energy_above_that_mixture_meV_per_atom": -1}, "notes_on_the_results": {"notes": ["DFT reaches this structure both by itself and after a learned potential has taken the relaxation's first steps. No distortion of lower symmetry was looked for, except any that an order of spins or orbitals brings, so the crystal may be unstable against one.", "Occupations of the d shells' natural orbitals, out of 1 for each spin, with U = 3 eV on W: W, majority 0.99 × 2, 0.38, 0.32, 0.22 and minority 0.35, 0.29, 0.18, 0.15, 0.14.", "The electrons with a U may settle in several states, and this is the lowest that a search found in this cell.", "The gap in r²SCAN+U+rVV10 may be too narrow, but a U on Mo or W can also open a gap in a crystal that is really a metal."]}, "run_times": {"relaxation_and_ground_state": ["The learned potential PET-MAD, first guess at the structure, which DFT may not use (9 atoms): 19 s on 4 vCPUs (AMD EPYC).", "r²SCAN+U+rVV10 single point, 10 runs (9 atoms): from 6 s (50 k-points, light settings) to 18 s (48 k-points, spin-polarised) on 4 vCPUs (Intel Xeon), summing to 2.0 min.", "r²SCAN+U+rVV10 single point, 11 runs (spin-polarised): from 5 s (18 atoms, 18 k-points, light settings) to 26 s (18 atoms, 112 k-points) on 16 vCPUs, summing to 2.5 min.", "r²SCAN+U+rVV10 search for the lowest filling of the orbitals, 3 runs (12 k-points, spin-polarised, light settings): from 46 s (18 atoms) to 5.0 min (9 atoms) on 4 vCPUs (Intel Xeon), summing to 10 min.", "r²SCAN+U+rVV10 relaxation, 4 runs (9 atoms): from 6 s (50 k-points, 7 steps) to 13 s (50 k-points, spin-polarised, 6 steps) on 16 vCPUs (Intel Xeon), summing to 36 s.", "r²SCAN+U+rVV10 single point with band energies, 3 runs (18 atoms, spin-polarised): from 14 s (18 k-points, bands at 13 k-points) to 52 s (112 k-points, bands at 77 k-points) on 16 vCPUs (Intel Xeon), summing to 96 s.", "r²SCAN+U+rVV10+SOC single point with band energies (18 atoms, 18 k-points, bands at 13 k-points): 16 s on 16 vCPUs (AMD EPYC).", "Together these used 2.2 vCPU-hours."]}}